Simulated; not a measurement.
{"formula": "Ag2HgSnSeS3", "space_group": "Cm", "property": "Pockels effect", "method": {"name": "r²SCAN perturbation theory for χ⁽²⁾, the Raman tensors and the Born charges, and r²SCAN+rVV10 finite displacements for the vibrations at Γ, in a clamped cell at 0 K and at low optical frequency", "program": "The DFT code, with our own scripts for combining those by Veithen, Gonze and Ghosez's formula", "known_error": "The error of these figures isn't known, since our tests against measurement counted no such run."}, "notes": ["Where a cation has a lone pair, as Pb, Bi and Sn can, r²SCAN can greatly overstate the polar distortion, as it did in PbTiO₃ and Sn₂P₂S₆.", "The values leave out spin–orbit coupling.", "The remaining notes are on the crystal's structure and ground state.", "The ground state's two gaps alone don't show whether spin–orbit coupling has inverted the bands.", "r²SCAN+rVV10 puts Cu's and Ag's filled d levels too high, so such a compound's gap is typically 0.6 to 1.1 eV too narrow, and can close."], "values": {"largest_r_pm_per_V": null, "largest_n3r_pm_per_V": null, "largest_n3r_over_the_permittivity_along_the_field_pm_per_V": null}, "structure": {"cell": {"a": 8.248, "b": 8.095, "c": 7.247, "beta": 124.25}, "sites": [["Ag", "4b", 0, 0.2255, 0], ["Hg", "2a", 0.467, 0, 0.4842], ["Sn", "2a", 0.9743, 0, 0.4834], ["Se", "2a", 0.3469, 0, 0.7519], ["S", "2a", 0.8492, 0, 0.7147], ["S", "4b", 0.3644, 0.2616, 0.2384]], "relaxed_in": "r²SCAN+rVV10", "starting_structure": "a calculated one from the Open Quantum Materials Database"}, "ground_state": {"method": "r²SCAN+rVV10", "program": "dft", "energy_above_hull_meV_per_atom": 31, "magnetic_order": "none"}, "notes_on_the_results": {"notes": ["This run failed a check, so its figures are only in these notes, as calculated, and aren't given as values. In r²SCAN+rVV10 the gap is only 0.19 eV, which is too small for us to rely on a response of third order. In r²SCAN+rVV10 the least direct gap is only 0.19 eV, which is too small for us to rely on a response of third order. In r²SCAN+rVV10 the least direct gap is only 0.19 eV, which is too small for us to rely on the response to a field.", "The electrons' response keeps r²SCAN's own gap, which is about 0.2 eV on its k-mesh, though a mesh can miss the band edges. The cell is clamped, as above its acoustic resonances, so the part that a piezoelectric strain adds is left out.", "r in pm/V, with its electrons' and its ions' parts in brackets, and x along a, y along b and z normal to both: r₁₁ = −17.5 (−5.96, −11.6), r₁₃ = −9.51 (−1.93, −7.58), r₃₁ = −9.46 (−5.62, −3.84), r₆₂ = +7.01 (+7.63, −0.62), r₂₁ = +6.62 (+7.54, −0.92), r₅₁ = −5.75 (−2.04, −3.71), and the other independent entries are smaller.", "The largest coefficient for any polarisation of the light and direction of the field is 24.2 pm/V, for light polarised at θ = 62° from z and φ = 0° from x, and a field at θ = 58° from z and φ = 0° from x. The clamped permittivity along that field is 16.4.", "Of that coefficient, taken as positive, the electrons give +9.86 pm/V and the ions +14.3. The ions' largest parts come from the vibrations at 22 cm⁻¹ (+10.8 pm/V, with its kinetic energy 47% on Ag and 40% on Hg) and 322 cm⁻¹ (+1.88 pm/V, with 94% on S). An error of 0.06 eV/Å² in the force constants could change the largest r by up to about 3.63 pm/V.", "The electrons' refractive index n at low frequency is 3.007 for light polarised at θ = 10° from z and φ = 180° from x; 3.104 at θ = 80° from z and φ = 0° from x; 3.109 along b (x lies along a, and z is normal to a and b). A field E changes the refractive index n by −n³rE/2.", "The product n³r reaches 716 pm/V, for about the same light and field as r.", "The ratio of n³r to the clamped permittivity along the field reaches 45.6 pm/V, for light polarised at θ = 63° from z and φ = 0° from x, and a field at θ = 39° from z and φ = 0° from x. There n is 3.095, the clamped permittivity is 14.8, and r is 22.8 pm/V, of which the electrons give +9.64 pm/V and the ions +13.2. The ions' largest parts come from the vibrations at 22 cm⁻¹ (+9.08 pm/V, with its kinetic energy 47% on Ag and 40% on Hg) and 322 cm⁻¹ (+1.69 pm/V, with 94% on S). An error of 0.06 eV/Å² in the force constants could change the r in the largest n³r over the permittivity by up to about 3.08 pm/V."]}, "run_times": {"this_property": ["r²SCAN DFPT Raman tensors and χ⁽²⁾ with their ground state (8 atoms, 4×4×4 k-mesh, 384-point k-mesh for the density and further k-points of its own for the field's response): 12 min on 16 vCPUs (AMD EPYC).", "r²SCAN+rVV10 finite-difference Γ-point phonons with their ground state, 2 runs (8 atoms): 3.0 min (200 k-points) and 10 min (800 k-points) on 16 vCPUs (AMD EPYC).", "r²SCAN DFPT permittivity and Born charges with their ground state (8 atoms, 200 k-points, further k-points of its own for the field's response): 3.6 min on 16 vCPUs (AMD EPYC).", "Together these used 7.7 vCPU-hours."]}}